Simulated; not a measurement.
{"formula": "PdAlCrO6", "space_group": "P4_2nm", "property": "altermagnetism and spin splitting", "method": {"name": "r²SCAN", "program": "dft", "known_error": "Its classing of a given order agreed with a second analysis for all 137 antiferromagnets in our tests, and r²SCAN overstated the largest splitting by 40% in the one metal that we set against photoemission (Yang et al., arXiv:2405.12575)."}, "notes": ["These values belong to the calculated collinear order, which may well not be the real one, and another order would have others.", "A mean splitting is over a k-mesh with points where symmetry allows no splitting, which in our tests made it typically 5% too low, and can hide most of a small one.", "The remaining notes are on the crystal's structure and ground state.", "r²SCAN can choose the wrong magnetic order, or give one to a crystal that really has none."], "caution": "The crystal's structure or ground state is in some doubt; see the notes after the results.", "values": {"is_altermagnet": true, "largest_spin_moment_within_a_sphere_μB": 1.15, "wave_type": "d", "mean_splitting_in_the_top_1_eV_of_filled_states_eV": 0.045, "mean_splitting_in_the_bottom_1_eV_of_empty_states_eV": 0.051, "largest_splitting_in_those_filled_states_eV": 0.262, "is_clearly_below_other_sorts_of_order": false, "best_other_order_less_best_altermagnet_meV_per_magnetic_atom": 0.9}, "structure": {"cell": {"a": 4.425, "c": 8.781}, "sites": [["Pd", "2a", 0, 0, 0], ["Al", "2a", 0, 0, 0.3319], ["Cr", "2a", 0, 0, 0.6645], ["O", "4c", 0.1863, 0.1863, 0.5001], ["O", "4c", 0.2014, 0.2014, 0.1737], ["O", "4c", 0.1974, 0.1974, 0.8233]], "relaxed_in": "r²SCAN", "starting_structure": "a calculated one from the Alexandria database"}, "ground_state": {"method": "r²SCAN", "program": "dft", "energy_above_hull_meV_per_atom": 51, "magnetic_order": "antiferromagnetic"}, "notes_on_the_results": {"notes": ["In the calculated order, spins are parallel out to 4.42 Å, and opposed in all of the Cr–Cr pairs at 5.39 Å and in none at 6.26 Å. The real crystal's pattern can be another.", "It is an altermagnet, of d-wave type. No translation or inversion takes one spin's atoms to the other's, but a fourfold screw rotation does. So the two spins' bands are split, with a sign that changes across two surfaces through Γ. Of the orders that were searched, the best that isn't an altermagnet lies within 1 meV per Cr of it, which is too close to rank. An order that alternates from cell to cell is no altermagnet. For each of the 5 distinct ways to double the cell, the one that is most like this order was also run, with no atom moved from this order's own relaxed structure. The lowest of those, which alternates across the (101) planes, lies 1.3 meV per Cr higher. The energy that is given for the best other order counts the lowest of the doubled cells too.", "The splittings leave out spin–orbit coupling, and are between each band and the same band of the other spin at its k-point. The largest splitting found in the top 1 eV of the filled states is 0.26 eV, between −0.57 and −0.31 eV from the valence top, at a point near k = (0.33, 0.33, 0.5). Bands are paired in order of energy, which understates a splitting where they cross. Here k is in the reciprocal axes of the conventional cell.", "The remaining notes are on the crystal's structure and ground state.", "Without a U, the gap in r²SCAN of a compound with moments on an open d shell can be several times too narrow."]}, "run_times": {"this_property": ["r²SCAN single point (18 atoms, 128 k-points, spin-polarised): 27 s on 4 vCPUs (AMD EPYC).", "r²SCAN single point, 5 runs (36 atoms, 64 k-points, spin-polarised): 15 to 29 s each on 16 vCPUs (AMD EPYC), summing to 1.9 min.", "Together these used 33 vCPU-minutes."]}}